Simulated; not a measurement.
{"series": "Permittivity and gap: perovskite SrTiO₃ with 1 M for Sr and 1 Na for Sr in 4 formula units, in the lowest arrangement found, stress-free", "what_changes": "M", "about": "These values are gathered from the members' own records, and the series may have further members that aren't given here. A pair of members is compared in the methods that have both. The methods disagree on it if two put it in opposite orders, each by more than any stated margin, and it's otherwise too close to tell if one is within that margin. Signs are counted likewise. A percentage is null where the mean size is within the margin. Agreement between methods doesn't show that they're right.", "quantities": [{"quantity": "1000 over the mean static permittivity", "methods_and_checks": ["DFT in VASP at 0 K, in small ordered cells, from structures that the learned potential PET-MAD proposed. Each functional has its own relaxations. A ferroelectric cell's permittivity is that of one frozen domain. So a dopant or strain that makes it more polar can lower it here, and yet raise it at room temperature, by bringing the Curie point nearer. No such permittivity has a check against measurements. Of the checks against measurements that bear on such cells, r²SCAN+rVV10 passed 2 and missed 3, as the members' records say. It missed the check of changes with doping and alloying. A doped cell is one arrangement in one shape of cell, either of which can decide the sign of a change. Undoped SrTiO₃ is slightly ferroelectric here in r²SCAN+rVV10 and PBEsol, but not in the LDA, so a change that undoes this can raise its permittivity. The real crystal isn't polar even when cold, because of its ions' quantum motion, which is left out here."], "members": [{"member": "Bi", "note": "By formal charges, its ions' shifts give a polarisation in µC/cm² of 39.9 in r²SCAN+rVV10, 38.8 in PBEsol and 31.9 in the LDA. Its own record lists a doubt.", "r²SCAN+rVV10": 18.1, "PBEsol": 14.5, "LDA": 10.9}, {"member": "La", "note": "By formal charges, its ions' shifts give a polarisation in µC/cm² of 5.7 in r²SCAN+rVV10, 9.2 in PBEsol and 1.4 in the LDA. Its own record lists a doubt.", "r²SCAN+rVV10": 1.9, "PBEsol": 2.0, "LDA": 2.6}], "agreement": {"margin": 0.4, "all methods": {"on_each_member's_sign": {"agree": 2, "disagree": 0}, "on_each_pair's_order": {"agree": 1, "disagree": 0}}, "PBEsol against r²SCAN+rVV10": {"on_each_member's_sign": {"agree": 2, "disagree": 0}, "on_each_pair's_order": {"agree": 1, "disagree": 0}, "mean_difference": -1.75, "mean_absolute_difference_as_percent_of_the_mean_size": 18.5, "mean_absolute_difference_in_changes_between_members_as_percent_of_their_mean_size": 22.8}, "LDA against r²SCAN+rVV10": {"on_each_member's_sign": {"agree": 2, "disagree": 0}, "on_each_pair's_order": {"agree": 1, "disagree": 0}, "mean_difference": -3.25, "mean_absolute_difference_as_percent_of_the_mean_size": 39.5, "mean_absolute_difference_in_changes_between_members_as_percent_of_their_mean_size": 48.8}}}, {"quantity": "the permittivity between fields of ±1 MV/cm along the most polarisable axis", "methods_and_checks": ["DFT in VASP at 0 K, in small ordered cells, from structures that the learned potential PET-MAD proposed. Each functional has its own relaxations. Of the checks against measurements that bear on such cells, r²SCAN+rVV10 passed none and missed 1, as the members' records say. A doped cell is one arrangement in one shape of cell, either of which can decide the sign of a change."], "members": [{"member": "Bi", "note": "Its own record lists a doubt.", "r²SCAN+rVV10": 71.9, "PBEsol": 95.3, "LDA": 125.0}, {"member": "La", "note": "The field switches it in PBEsol. Its own record lists a doubt.", "r²SCAN+rVV10": 212.0, "PBEsol": 223.0, "LDA": 180.0}], "agreement": {"margin": 5.4, "all methods": {"on_each_member's_sign": {"agree": 2, "disagree": 0}, "on_each_pair's_order": {"agree": 1, "disagree": 0}}, "PBEsol against r²SCAN+rVV10": {"on_each_member's_sign": {"agree": 2, "disagree": 0}, "on_each_pair's_order": {"agree": 1, "disagree": 0}, "mean_difference": 17.2, "mean_absolute_difference_as_percent_of_the_mean_size": 12.1, "mean_absolute_difference_in_changes_between_members_as_percent_of_their_mean_size": 8.9}, "LDA against r²SCAN+rVV10": {"on_each_member's_sign": {"agree": 2, "disagree": 0}, "on_each_pair's_order": {"agree": 1, "disagree": 0}, "mean_difference": 10.5, "mean_absolute_difference_as_percent_of_the_mean_size": 30.0, "mean_absolute_difference_in_changes_between_members_as_percent_of_their_mean_size": 60.7}}}, {"quantity": "the gap, in eV", "methods_and_checks": ["DFT in VASP at 0 K, in small ordered cells, from structures that the learned potential PET-MAD proposed. Each functional has its own relaxations, but for the hybrids and any G₀W₀, which are on the r²SCAN+rVV10 structures. Of the checks against measurements that bear on such cells, HSE06 passed 1 and missed none, as the members' records say. A doped cell is one arrangement in one shape of cell, either of which can decide the sign of a change."], "members": [{"member": "Bi", "note": "Its own record lists a doubt.", "r²SCAN+rVV10": 2.7, "PBEsol": 2.29, "LDA": 2.22, "HSE06": 3.86, "dielectric-dependent hybrid": 3.84}, {"member": "La", "note": "Its own record lists a doubt.", "r²SCAN+rVV10": 2.53, "PBEsol": 2.2, "LDA": 2.15, "HSE06": 3.66, "dielectric-dependent hybrid": 3.56}], "agreement": {"margin": 0.02, "all methods": {"on_each_member's_sign": {"agree": 2, "disagree": 0}, "on_each_pair's_order": {"agree": 1, "disagree": 0}}, "PBEsol against r²SCAN+rVV10": {"on_each_member's_sign": {"agree": 2, "disagree": 0}, "on_each_pair's_order": {"agree": 1, "disagree": 0}, "mean_difference": -0.37, "mean_absolute_difference_as_percent_of_the_mean_size": 14.1, "mean_absolute_difference_in_changes_between_members_as_percent_of_their_mean_size": 47.1}, "LDA against r²SCAN+rVV10": {"on_each_member's_sign": {"agree": 2, "disagree": 0}, "on_each_pair's_order": {"agree": 1, "disagree": 0}, "mean_difference": -0.43, "mean_absolute_difference_as_percent_of_the_mean_size": 16.4, "mean_absolute_difference_in_changes_between_members_as_percent_of_their_mean_size": 58.8}, "HSE06 against r²SCAN+rVV10": {"on_each_member's_sign": {"agree": 2, "disagree": 0}, "on_each_pair's_order": {"agree": 1, "disagree": 0}, "mean_difference": 1.15, "mean_absolute_difference_as_percent_of_the_mean_size": 43.8, "mean_absolute_difference_in_changes_between_members_as_percent_of_their_mean_size": 17.6}, "dielectric-dependent hybrid against r²SCAN+rVV10": {"on_each_member's_sign": {"agree": 2, "disagree": 0}, "on_each_pair's_order": {"agree": 1, "disagree": 0}, "mean_difference": 1.08, "mean_absolute_difference_as_percent_of_the_mean_size": 41.5, "mean_absolute_difference_in_changes_between_members_as_percent_of_their_mean_size": 64.7}}}]}